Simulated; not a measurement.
{"formula": "YNi2B2C", "space_group": "I4/mmm", "property": "relaxed structure and ground state", "method": {"name": "MS2", "program": "VASP 6.6.1", "in_general": "The crystal is relaxed with density functional theory in VASP, a plane-wave PAW code, using MS2, a meta-GGA functional, with spin. DFT starts from a learned potential's guess (PET-MAD or PET-OMat) where that lies near the starting structure, and from the starting structure too where the guess goes far. A few collinear magnetic orders are tried wherever a moment survives, and the relaxation keeps the starting symmetry unless such an order lowers it. All this is at 0 K, for perfectly ordered crystals, without zero-point energy, spin–orbit coupling, a Hubbard U or long-range dispersion forces. VASP gives the energies, forces and stresses, and our own optimiser moves the atoms and the cell, with the stress corrected for the finite cutoff. In our tests, runs on one structure settled in states up to 0.17 eV per atom apart, and volumes were up to 8% too small."}, "values": {"volume_Å3_per_atom": 10.69, "density_g_per_cm3": 6.21, "formation_energy_eV_per_atom": -0.45, "band_gap_eV": 0.0, "magnetic_order": "none"}, "structure": {"cell": {"a": 3.503, "c": 10.46}, "sites": [["Y", "2a", 0, 0, 0], ["Ni", "4d", 0, 0.5, 0.25], ["B", "4e", 0, 0, 0.3588], ["C", "2b", 0, 0, 0.5]], "relaxed_in": "MS2", "starting_structure": "a calculated one from the Materials Project", "before_relaxation": {"space_group": "I4/mmm", "cell": {"a": 3.549, "c": 10.373}, "sites": [["Y", "2a", 0, 0, 0], ["Ni", "4d", 0, 0.5, 0.25], ["B", "4e", 0, 0, 0.3561], ["C", "2b", 0, 0, 0.5]]}}, "notes_on_the_results": {"notes": ["Relaxed YNi₂B₂C: space group I4/mmm, 6 atoms in the primitive cell, 10.69 Å³ per atom, 6.21 g/cm³", "Neighbours: Y has 4 C at 2.48 Å, 8 B at 2.88 Å, 8 Ni at 3.15 Å and 4 Y at 3.50 Å. Ni has 4 B at 2.09 Å, 4 Ni at 2.48 Å and 4 Y at 3.15 Å [NiB₄ tetrahedron, angles 107 to 114°]. B has 1 C at 1.48 Å and 4 Ni at 2.09 Å. C has 2 B at 1.48 Å (180° apart) and 4 Y at 2.48 Å.", "Formation energy: −0.450 eV per atom, from hcp Y (space group P6_3/mmc, ferromagnetic in MS2, unlike the real metal), ferromagnetic fcc Ni (space group Fm-3m), α-rhombohedral B (space group R-3m) and graphite (space group P6_3/mmc).", "Magnetism: no moments. No lower state came from starting with parallel or opposed spins.", "Band gap (MS2): none, so it is a metal. The density of states at the Fermi level, averaged over about 0.1 eV, is 0.56 per eV per atom."]}, "run_times": {"this_calculation": ["VASP, MS2 single point, 12 runs: from 60 s (6 atoms, 392 k-points, light settings) to 11 min (12 atoms, 200 k-points, spin-polarised, light settings) on 4 vCPUs, summing to 59 min.", "The learned potential PET-OMat, finite-difference Hessian to precondition DFT's relaxation, 2 runs (6 atoms): 8 s each on 4 vCPUs.", "VASP, MS2 relaxation (6 atoms, 288 k-points, 3 steps): 7.6 min on 4 vCPUs (AMD EPYC).", "VASP, MS2 relaxation (6 atoms, 800 k-points, 3 steps): 3.7 min on 16 vCPUs (Intel Xeon).", "VASP, MS2 single point with band energies (6 atoms, 800 k-points, bands at 172 k-points): 4.2 min on 16 vCPUs (AMD EPYC).", "Together these used 6.5 vCPU-hours."]}}